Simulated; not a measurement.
{"formula": "LaAc4S5", "space_group": "I4/m", "property": "relaxed structure and formation energy", "method": {"name": "r²SCAN+rVV10", "program": "dft", "known_error": "On compounds with a large volume per atom in our tests, it missed measured formation enthalpies by 0.06 eV per atom and volumes by 1.7% on average."}, "notes": ["A learned potential took the relaxation's first steps, and DFT finished it. No distortion of lower symmetry was looked for, except any that an order of spins or orbitals brings, so the crystal may be unstable against one.", "The values with spin–orbit coupling rest on a further run, with no atom moved. All the others leave it out.", "The hull is built from a list of measured and predicted phases of these elements, in the same method. Most of those were relaxed by a learned potential and then loosely by DFT, which in a few left the potential's cell as it was.", "The states at the Fermi level are averaged over about 0.1 eV.", "A label such as S1 counts that element's sites, in the structure's order.", "The formation energy is relative to double hcp La, fcc Ac and orthorhombic S₈.", "Actinium has no stable isotope, so this crystal is radioactive."], "values": {"formation_energy_eV_per_atom": -2.355, "energy_above_hull_meV_per_atom": 5, "cohesive_energy_eV_per_atom": 5.85, "band_gap_eV": 0.0, "states_at_fermi_level_per_eV_per_atom": 0.53, "unenhanced_sommerfeld_coefficient_mJ_per_K2_per_mol_of_atoms": 1.25, "density_g_per_cm3": 7.29, "volume_Å3_per_atom": 27.5, "magnetic_order": "none", "formation_energy_with_spin_orbit_eV_per_atom": -2.346, "band_gap_with_spin_orbit_eV": 0.0, "states_at_fermi_level_with_spin_orbit_per_eV_per_atom": 0.54, "dimensions_of_bonding": 3, "is_polar": false, "nearest_neighbours_Å": {"La–S": 2.98, "Ac–S": 3.01}, "neighbours": {"La": "6 S (4 at 2.98 and 2 at 3.02 Å) [LaS₆ octahedron]", "Ac": "6 S at 3.01 to 3.05 Å [AcS₆ octahedron]", "S1": "4 Ac at 3.01 Å and 2 La at 3.02 Å", "S2": "1 La at 2.98 Å and 5 Ac (3 at 3.02, 1 at 3.03 and 1 at 3.05 Å)"}, "lowest_mixture_of_other_formulas": [{"formula": "AcS", "space_group": "Fm-3m", "share_of_atoms": 0.8, "formation_energy_eV_per_atom": -2.333, "structure_is_by_analogy": true}, {"formula": "LaS", "space_group": "Fm-3m", "share_of_atoms": 0.2, "formation_energy_eV_per_atom": -2.466, "structure_is_from": "the Materials Project"}], "energy_above_that_mixture_meV_per_atom": 5}, "structure": {"cell": {"a": 9.541, "c": 6.043}, "sites": [["La", "2a", 0, 0, 0], ["Ac", "8h", 0.2002, 0.4011, 0], ["S", "2b", 0, 0, 0.5], ["S", "8h", 0.0991, 0.7042, 0]], "relaxed_in": "r²SCAN+rVV10", "before_relaxation": {"source": "a calculated one from the Alexandria database", "space_group": "I4/m", "cell": {"a": 9.563, "c": 6.054}, "sites": [["La", "2a", 0, 0, 0], ["Ac", "8h", 0.2003, 0.4012, 0], ["S", "2b", 0, 0, 0.5], ["S", "8h", 0.099, 0.7045, 0]]}}, "notes_on_the_results": {"notes": ["Through its 6 S, La shares edges with 12 Ac, and corners with 2 La (La–S–La 180°) and 4 Ac. Through its 6 S, Ac shares edges with 3 La and 9 Ac, and corners with 1 La and 5 Ac (Ac–S–Ac 178 to 180°).", "Another structure of this formula, one built by analogy with a form of LaCe₄S₅, in space group C2/m, is level with the crystal, and has nearly the same volume.", "No lower state came from starting with parallel spins."]}, "run_times": {"relaxation_and_ground_state": ["The learned potential PET-MAD, first guess at the structure, which DFT may not use (10 atoms): 13 s on 4 vCPUs (Intel Xeon).", "r²SCAN+rVV10 single point, 2 runs (10 atoms): 35 s (160 k-points, light settings) and 3.2 min (32 k-points, spin-polarised) on 4 vCPUs (Intel Xeon).", "r²SCAN+rVV10 single point, 3 runs (10 atoms): from 9 s to 30 s (both of those: 160 k-points, spin-polarised, light settings) on 16 vCPUs (Intel Xeon), summing to 55 s.", "r²SCAN+rVV10 relaxation (10 atoms, 160 k-points, 5 steps): 54 s on 16 vCPUs (Intel Xeon).", "r²SCAN+rVV10 single point with band energies (10 atoms, 160 k-points, bands at 112 k-points): 32 s on 16 vCPUs (Intel Xeon).", "r²SCAN+rVV10 single point with density of states (10 atoms, 81 k-points, 648-point k-mesh for the density of states): 17 s on 16 vCPUs (Intel Xeon).", "r²SCAN+rVV10+SOC single point with density of states (10 atoms, 81 k-points, 648-point k-mesh for the density of states): 1.8 min on 16 vCPUs (Intel Xeon).", "Together these used 87 vCPU-minutes."]}}